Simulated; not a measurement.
{"material": "amorphous Al₀.₉Nb₀.₁O₁.₆ on 4H-SiC", "family": "amorphous insulators on GaN and silicon carbide", "design": {"channel": "4H-SiC", "host": "Al", "guest": "Nb", "share": 0.1, "nitrogen": 0}, "what": "one periodic stack of amorphous Al₀.₉Nb₀.₁O₁.₆ and 4H-SiC(0001), with two interfaces", "formula": "Al38Nb4C120H24O79Si120", "method": "Quenched from the melt with the learned potential PET-MAD, and partly relaxed in r²SCAN with the channel's inner planes held. The barriers use this stack's line-up, HSE06 edges for the channel, and dielectric-dependent PBE0 edges for the vibrating glass. The channel is two mirrored halves, whose backs are capped with hydrogen and face each other across a gap.", "check_against_measurements": {"summary": "Barriers for holes were compared with 18 photoemission values from three groups, mostly of simple oxides on GaN. A change of insulator within one group's values was 0.63 eV off, against 1.03 eV for predicting no change, but among the metal oxides alone it was hardly better than predicting no change. Barriers for electrons failed the same check (1.6 eV off, no better than no change), and oxynitrides, the interface's own dipole and the other properties are unchecked.", "properties": {"barrier for holes": {"bar": "missed, with an error in a change of 0.63 eV, where 0.5 was allowed and predicting no change gives 1.03", "least_change_taken_as_resolved": "0.65 eV"}}, "failed": {"barrier for electrons": "an error in a change of 1.63 eV, against a bar of 0.50 and 1.60 for predicting no change"}}, "known_limit": "Against 12 measured cases on GaN and SiC, ten of this method's conduction edges were within about 0.8 eV, as often high as low. MgO's was about 3 eV too low, and that of an oxide of Al and Ti 1.5 eV too high. So a change in the barrier for electrons between insulators was no better than predicting none.", "caveats": ["By our own rule, a cell is partly crystallised if its cations' strongest Bragg peak is over half a perfect crystal's. Glassy ones have 0.15 to 0.4 of it, and some lie between.", "The hybrid's gaps of these glasses can miss those of real films by about 2 eV either way. Silica's is 9.9 eV against a measured 8.9 (Afanas'ev and Stesmans, 2000), and MgO's barriers on GaN are 2.3 eV for holes and 0.1 for electrons, against a measured 1.2 and 2.8 (Supardan and colleagues, 2019)."], "against_photoemission": "This very pair wasn't compared. In the check's Al₂O₃ on 4H-SiC, the insulator's conduction edge over the channel's valence edge is 0.82 eV below one group's measured value, and the barrier for holes is 0.71 eV above one group's measured value. This design may miss by another amount.", "quench_ps": 13.8, "partly_crystallised": false, "strongest_bragg_peak_of_the_cations": 0.208, "barriers_ev": {"electrons": 1.054, "holes": 2.732}, "r2scan_gap_at_one_k_point_ev": 2.286, "largest_force_left_ev_angstrom": 0.101, "structure_from_learned_potential": {"lattice_angstrom": [[9.228, 5.328, 0.0], [-9.228, 5.328, 0.0], [0.0, 0.0, 44.513]], "sites_fractional": [["Si", 0.9967, 0.5037, 0.6144], ["Si", 0.1607, 0.8289, 0.6187], ["Si", 0.9978, 0.0081, 0.6169], ["Si", 0.1676, 0.3416, 0.614], ["Si", 0.3264, 0.6695, 0.6155], ["Si", 0.3265, 0.1702, 0.6166], ["Si", 0.494, 0.5057, 0.615], ["Si", 0.6691, 0.8379, 0.6167], ["Si", 0.4994, 0.011, 0.618], ["Si", 0.6608, 0.3393, 0.614], ["Si", 0.8277, 0.6689, 0.6171], ["Si", 0.8305, 0.1694, 0.6157], ["C", 0.1629, 0.6687, 0.6005], ["C", 0.3282, 0.002, 0.6038], ["C", 0.1634, 0.1704, 0.6013], ["C", 0.3318, 0.5069, 0.6002], ["C", 0.4992, 0.8394, 0.6041], ["C", 0.4931, 0.3362, 0.6016], ["C", 0.6635, 0.6695, 0.6018], ["C", 0.8318, 0.0041, 0.6015], ["C", 0.6657, 0.1731, 0.6016], ["C", 0.8296, 0.5042, 0.6011], ["C", 0.9965, 0.8375, 0.604], ["C", 0.9972, 0.3357, 0.6016], ["Si", 0.1662, 0.6673, 0.5589], ["Si", 0.3321, 0.9999, 0.5603], ["Si", 0.166, 0.1666, 0.5591], ["Si", 0.3333, 0.5014, 0.5585], ["Si", 0.5, 0.8347, 0.5602], ["Si", 0.4984, 0.3335, 0.559], ["Si", 0.6663, 0.6673, 0.5593], ["Si", 0.8332, 0.0005, 0.5592], ["Si", 0.6665, 0.1675, 0.5592], ["Si", 0.8328, 0.501, 0.5589], ["Si", 0.9995, 0.8341, 0.5603], ["Si", 0.9993, 0.3335, 0.559], ["C", 0.1667, 0.5, 0.5451], ["C", 0.3333, 0.8333, 0.5451], ["C", 0.1667, 1.0, 0.5451], ["C", 0.3333, 0.3333, 0.5451], ["C", 0.5, 0.6667, 0.5451], ["C", 0.5, 0.1667, 0.5451], ["C", 0.6667, 0.5, 0.5451], ["C", 0.8333, 0.8333, 0.5451], ["C", 0.6667, 1.0, 0.5451], ["C", 0.8333, 0.3333, 0.5451], ["C", 0.0, 0.6667, 0.5451], ["C", 0.0, 0.1667, 0.5451], ["Si", 0.1667, 0.5, 0.5025], ["Si", 0.3333, 0.8333, 0.5025], ["Si", 0.1667, 1.0, 0.5025], ["Si", 0.3333, 0.3333, 0.5025], ["Si", 0.5, 0.6667, 0.5025], ["Si", 0.5, 0.1667, 0.5025], ["Si", 0.6667, 0.5, 0.5025], ["Si", 0.8333, 0.8333, 0.5025], ["Si", 0.6667, 1.0, 0.5025], ["Si", 0.8333, 0.3333, 0.5025], ["Si", 0.0, 0.6667, 0.5025], ["Si", 0.0, 0.1667, 0.5025], ["C", 0.1667, 0.6667, 0.4883], ["C", 0.3333, 0.0, 0.4883], ["C", 0.1667, 0.1667, 0.4883], ["C", 0.3333, 0.5, 0.4883], ["C", 0.5, 0.8333, 0.4883], ["C", 0.5, 0.3333, 0.4883], ["C", 0.6667, 0.6667, 0.4883], ["C", 0.8333, 0.0, 0.4883], ["C", 0.6667, 0.1667, 0.4883], ["C", 0.8333, 0.5, 0.4883], ["C", 0.0, 0.8333, 0.4883], ["C", 0.0, 0.3333, 0.4883], ["Si", 0.1667, 0.6667, 0.4459], ["Si", 0.3333, 0.0, 0.4459], ["Si", 0.1667, 0.1667, 0.4459], ["Si", 0.3333, 0.5, 0.4459], ["Si", 0.5, 0.8333, 0.4459], ["Si", 0.5, 0.3333, 0.4459], ["Si", 0.6667, 0.6667, 0.4459], ["Si", 0.8333, 0.0, 0.4459], ["Si", 0.6667, 0.1667, 0.4459], ["Si", 0.8333, 0.5, 0.4459], ["Si", 0.0, 0.8333, 0.4459], ["Si", 0.0, 0.3333, 0.4459], ["C", 1.0, 0.5, 0.4319], ["C", 0.1667, 0.8333, 0.4319], ["C", 0.0, 0.0, 0.4319], ["C", 0.1667, 0.3333, 0.4319], ["C", 0.3333, 0.6667, 0.4319], ["C", 0.3333, 0.1667, 0.4319], ["C", 0.5, 0.5, 0.4319], ["C", 0.6667, 0.8333, 0.4319], ["C", 0.5, 1.0, 0.4319], ["C", 0.6667, 0.3333, 0.4319], ["C", 0.8333, 0.6667, 0.4319], ["C", 0.8333, 0.1667, 0.4319], ["Si", 1.0, 0.5, 0.3894], ["Si", 0.1667, 0.8333, 0.3894], ["Si", 0.0, 0.0, 0.3894], ["Si", 0.1667, 0.3333, 0.3894], ["Si", 0.3333, 0.6667, 0.3894], ["Si", 0.3333, 0.1667, 0.3894], ["Si", 0.5, 0.5, 0.3894], ["Si", 0.6667, 0.8333, 0.3894], ["Si", 0.5, 1.0, 0.3894], ["Si", 0.6667, 0.3333, 0.3894], ["Si", 0.8333, 0.6667, 0.3894], ["Si", 0.8333, 0.1667, 0.3894], ["C", 0.1667, 0.6667, 0.3752], ["C", 0.3333, 0.0, 0.3752], ["C", 0.1667, 0.1667, 0.3752], ["C", 0.3333, 0.5, 0.3752], ["C", 0.5, 0.8333, 0.3752], ["C", 0.5, 0.3333, 0.3752], ["C", 0.6667, 0.6667, 0.3752], ["C", 0.8333, 0.0, 0.3752], ["C", 0.6667, 0.1667, 0.3752], ["C", 0.8333, 0.5, 0.3752], ["C", 0.0, 0.8333, 0.3752], ["C", 0.0, 0.3333, 0.3752], ["H", 0.1667, 0.6667, 0.3512], ["H", 0.3333, 0.0, 0.3512], ["H", 0.1667, 0.1667, 0.3512], ["H", 0.3333, 0.5, 0.3512], ["H", 0.5, 0.8333, 0.3512], ["H", 0.5, 0.3333, 0.3512], ["H", 0.6667, 0.6667, 0.3512], ["H", 0.8333, 0.0, 0.3512], ["H", 0.6667, 0.1667, 0.3512], ["H", 0.8333, 0.5, 0.3512], ["H", 0.0, 0.8333, 0.3512], ["H", 0.0, 0.3333, 0.3512], ["Si", 0.0023, 0.5048, 0.0008], ["Si", 0.169, 0.8358, 0.9985], ["Si", 0.9994, 0.9995, 0.9994], ["Si", 0.1693, 0.332, 0.9991], ["Si", 0.3316, 0.6684, 0.9992], ["Si", 0.3342, 0.1677, 0.999], ["Si", 0.4998, 0.5006, 0.9999], ["Si", 0.6677, 0.8343, 0.0004], ["Si", 0.5097, 0.0026, 0.9987], ["Si", 0.6669, 0.3319, 0.0009], ["Si", 0.8297, 0.6643, 0.0014], ["Si", 0.8377, 0.1703, 0.0013], ["C", 0.1677, 0.6705, 0.0143], ["C", 0.338, 0.0014, 0.0122], ["C", 0.1665, 0.1654, 0.014], ["C", 0.3326, 0.5004, 0.0131], ["C", 0.5005, 0.8333, 0.0137], ["C", 0.5001, 0.3336, 0.0138], ["C", 0.6663, 0.6672, 0.0149], ["C", 0.8348, 0.0016, 0.0142], ["C", 0.6703, 0.168, 0.0147], ["C", 0.8333, 0.5005, 0.0151], ["C", 0.0002, 0.8329, 0.0128], ["C", 0.0047, 0.3368, 0.0135], ["Si", 0.167, 0.6678, 0.0565], ["Si", 0.3343, 0.0001, 0.0556], ["Si", 0.1666, 0.1666, 0.0563], ["Si", 0.333, 0.4999, 0.0561], ["Si", 0.4998, 0.8333, 0.0562], ["Si", 0.4997, 0.3333, 0.0563], ["Si", 0.6664, 0.6665, 0.0569], ["Si", 0.8336, 0.0002, 0.0566], ["Si", 0.667, 0.1666, 0.0568], ["Si", 0.8332, 0.5002, 0.057], ["Si", 0.0004, 0.8334, 0.0562], ["Si", 0.0012, 0.334, 0.0564], ["C", 0.1667, 0.5, 0.0706], ["C", 0.3333, 0.8333, 0.0706], ["C", 0.1667, 1.0, 0.0706], ["C", 0.3333, 0.3333, 0.0706], ["C", 0.5, 0.6667, 0.0706], ["C", 0.5, 0.1667, 0.0706], ["C", 0.6667, 0.5, 0.0706], ["C", 0.8333, 0.8333, 0.0706], ["C", 0.6667, 1.0, 0.0706], ["C", 0.8333, 0.3333, 0.0706], ["C", 0.0, 0.6667, 0.0706], ["C", 0.0, 0.1667, 0.0706], ["Si", 0.1667, 0.5, 0.1131], ["Si", 0.3333, 0.8333, 0.1131], ["Si", 0.1667, 1.0, 0.1131], ["Si", 0.3333, 0.3333, 0.1131], ["Si", 0.5, 0.6667, 0.1131], ["Si", 0.5, 0.1667, 0.1131], ["Si", 0.6667, 0.5, 0.1131], ["Si", 0.8333, 0.8333, 0.1131], ["Si", 0.6667, 1.0, 0.1131], ["Si", 0.8333, 0.3333, 0.1131], ["Si", 0.0, 0.6667, 0.1131], ["Si", 0.0, 0.1667, 0.1131], ["C", 0.1667, 0.6667, 0.1273], ["C", 0.3333, 0.0, 0.1273], ["C", 0.1667, 0.1667, 0.1273], ["C", 0.3333, 0.5, 0.1273], ["C", 0.5, 0.8333, 0.1273], ["C", 0.5, 0.3333, 0.1273], ["C", 0.6667, 0.6667, 0.1273], ["C", 0.8333, 0.0, 0.1273], ["C", 0.6667, 0.1667, 0.1273], ["C", 0.8333, 0.5, 0.1273], ["C", 0.0, 0.8333, 0.1273], ["C", 0.0, 0.3333, 0.1273], ["Si", 0.1667, 0.6667, 0.1697], ["Si", 0.3333, 0.0, 0.1697], ["Si", 0.1667, 0.1667, 0.1697], ["Si", 0.3333, 0.5, 0.1697], ["Si", 0.5, 0.8333, 0.1697], ["Si", 0.5, 0.3333, 0.1697], ["Si", 0.6667, 0.6667, 0.1697], ["Si", 0.8333, 0.0, 0.1697], ["Si", 0.6667, 0.1667, 0.1697], ["Si", 0.8333, 0.5, 0.1697], ["Si", 0.0, 0.8333, 0.1697], ["Si", 0.0, 0.3333, 0.1697], ["C", 1.0, 0.5, 0.1837], ["C", 0.1667, 0.8333, 0.1837], ["C", 0.0, 0.0, 0.1837], ["C", 0.1667, 0.3333, 0.1837], ["C", 0.3333, 0.6667, 0.1837], ["C", 0.3333, 0.1667, 0.1837], ["C", 0.5, 0.5, 0.1837], ["C", 0.6667, 0.8333, 0.1837], ["C", 0.5, 1.0, 0.1837], ["C", 0.6667, 0.3333, 0.1837], ["C", 0.8333, 0.6667, 0.1837], ["C", 0.8333, 0.1667, 0.1837], ["Si", 1.0, 0.5, 0.2263], ["Si", 0.1667, 0.8333, 0.2263], ["Si", 0.0, 0.0, 0.2263], ["Si", 0.1667, 0.3333, 0.2263], ["Si", 0.3333, 0.6667, 0.2263], ["Si", 0.3333, 0.1667, 0.2263], ["Si", 0.5, 0.5, 0.2263], ["Si", 0.6667, 0.8333, 0.2263], ["Si", 0.5, 1.0, 0.2263], ["Si", 0.6667, 0.3333, 0.2263], ["Si", 0.8333, 0.6667, 0.2263], ["Si", 0.8333, 0.1667, 0.2263], ["C", 0.1667, 0.6667, 0.2404], ["C", 0.3333, 0.0, 0.2404], ["C", 0.1667, 0.1667, 0.2404], ["C", 0.3333, 0.5, 0.2404], ["C", 0.5, 0.8333, 0.2404], ["C", 0.5, 0.3333, 0.2404], ["C", 0.6667, 0.6667, 0.2404], ["C", 0.8333, 0.0, 0.2404], ["C", 0.6667, 0.1667, 0.2404], ["C", 0.8333, 0.5, 0.2404], ["C", 0.0, 0.8333, 0.2404], ["C", 0.0, 0.3333, 0.2404], ["H", 0.1667, 0.6667, 0.2645], ["H", 0.3333, 0.0, 0.2645], ["H", 0.1667, 0.1667, 0.2645], ["H", 0.3333, 0.5, 0.2645], ["H", 0.5, 0.8333, 0.2645], ["H", 0.5, 0.3333, 0.2645], ["H", 0.6667, 0.6667, 0.2645], ["H", 0.8333, 0.0, 0.2645], ["H", 0.6667, 0.1667, 0.2645], ["H", 0.8333, 0.5, 0.2645], ["H", 0.0, 0.8333, 0.2645], ["H", 0.0, 0.3333, 0.2645], ["Al", 0.0771, 0.4801, 0.7759], ["Al", 0.8387, 0.019, 0.6805], ["Al", 0.458, 0.3541, 0.8715], ["O", 0.3289, 0.1736, 0.9627], ["O", 0.4428, 0.0017, 0.8565], ["Al", 0.1252, 0.3837, 0.8323], ["Nb", 0.4219, 0.02, 0.897], ["O", 0.1209, 0.1394, 0.9184], ["Al", 0.6163, 0.608, 0.7815], ["O", 0.5544, 0.8211, 0.8576], ["O", 0.1791, 0.5011, 0.6983], ["O", 0.6407, 0.3916, 0.8658], ["O", 0.971, 0.3825, 0.744], ["O", 0.5816, 0.1675, 0.7663], ["Al", 0.5961, 0.996, 0.7738], ["O", 0.8042, 0.6408, 0.9631], ["O", 0.284, 0.7889, 0.7038], ["O", 0.7012, 0.8425, 0.653], ["O", 0.7748, 0.3321, 0.6951], ["O", 0.5164, 0.4101, 0.7763], ["O", 0.446, 0.8629, 0.7992], ["Al", 0.5319, 0.9367, 0.8334], ["O", 0.7183, 0.3519, 0.8136], ["O", 0.1946, 0.3907, 0.7594], ["O", 0.5443, 0.0133, 0.9626], ["O", 0.82, 0.1564, 0.6529], ["O", 0.3167, 0.1914, 0.6539], ["O", 0.49, 0.2021, 0.7071], ["O", 0.044, 0.1997, 0.8518], ["Nb", 0.4887, 0.3462, 0.6834], ["O", 0.622, 0.1682, 0.9108], ["Al", 0.2066, 0.7996, 0.7395], ["Al", 0.8365, 0.5055, 0.6713], ["O", 0.972, 0.598, 0.7017], ["Al", 0.1474, 0.6519, 0.6783], ["O", 0.4036, 0.8576, 0.9141], ["Al", 0.8227, 0.8927, 0.7447], ["Al", 0.0598, 0.5877, 0.8316], ["O", 0.5178, 0.0474, 0.6537], ["Al", 0.9976, 0.1784, 0.9392], ["O", 0.965, 0.8025, 0.9114], ["Al", 0.2479, 0.7538, 0.9392], ["O", 0.0286, 0.327, 0.9107], ["O", 0.0036, 0.0411, 0.654], ["O", 0.9819, 0.5825, 0.7973], ["Al", 0.7996, 0.2475, 0.8226], ["O", 0.2629, 0.359, 0.819], ["Al", 0.141, 0.5033, 0.8984], ["O", 0.2526, 0.1779, 0.7861], ["O", 0.8144, 0.255, 0.8637], ["O", 0.8323, 0.4827, 0.9108], ["Al", 0.3294, 0.3787, 0.7807], ["O", 0.1516, 0.7964, 0.6539], ["O", 0.6348, 0.522, 0.6975], ["Al", 0.125, 0.9857, 0.7692], ["Al", 0.9656, 0.6591, 0.8955], ["Al", 0.7577, 0.508, 0.8359], ["O", 0.7633, 0.7121, 0.7582], ["Al", 0.0989, 0.3498, 0.7233], ["O", 0.3154, 0.6737, 0.963], ["Al", 0.4509, 0.0847, 0.7375], ["O", 0.9762, 0.3389, 0.8077], ["O", 0.8091, 0.6479, 0.6541], ["O", 0.0199, 0.1851, 0.7002], ["O", 0.4198, 0.3436, 0.9086], ["O", 0.2512, 0.9971, 0.909], ["Al", 0.8295, 0.4916, 0.9503], ["Al", 0.2912, 0.2722, 0.9364], ["Al", 0.1536, 0.2033, 0.6727], ["O", 0.1702, 0.8408, 0.9608], ["O", 0.4952, 0.6888, 0.6961], ["Al", 0.9281, 0.1946, 0.8823], ["O", 0.4491, 0.5975, 0.7842], ["Nb", 0.5044, 0.661, 0.882], ["O", 0.1663, 0.3143, 0.9615], ["O", 0.0961, 0.9564, 0.8135], ["O", 0.6836, 0.3367, 0.9644], ["Al", 0.6407, 0.3454, 0.7774], ["O", 0.3208, 0.3484, 0.6968], ["O", 0.0478, 0.7877, 0.7581], ["O", 0.5063, 0.5128, 0.9633], ["O", 0.4824, 0.5112, 0.6523], ["O", 0.8041, 0.8634, 0.7043], ["O", 0.6807, 0.0709, 0.8133], ["Nb", 0.182, 0.1423, 0.8275], ["O", 0.784, 0.4754, 0.7552], ["Al", 0.7303, 0.3253, 0.8886], ["O", 0.9321, 0.6084, 0.8558], ["Al", 0.695, 0.0839, 0.9383], ["O", 0.303, 0.6496, 0.652], ["Al", 0.4843, 0.8488, 0.7057], ["O", 0.2176, 0.6601, 0.76], ["O", 0.2714, 0.9941, 0.747], ["Al", 0.6566, 0.6685, 0.9479], ["O", 0.6438, 0.6863, 0.9093], ["O", 0.491, 0.5207, 0.8561], ["O", 0.3341, 0.1892, 0.8535], ["O", 0.0939, 0.486, 0.8603], ["O", 0.6547, 0.3531, 0.6515], ["Al", 0.6764, 0.1597, 0.6755], ["Al", 0.3334, 0.5289, 0.6767], ["O", 0.9863, 0.5076, 0.6511], ["Al", 0.6711, 0.7067, 0.6829], ["O", 0.1215, 0.6521, 0.9095], ["Al", 0.349, 0.6851, 0.7868], ["O", 0.9959, 0.9998, 0.9624], ["O", 0.9946, 0.0176, 0.7559], ["O", 0.4743, 0.9316, 0.7403], ["O", 0.7457, 0.6171, 0.8088], ["O", 0.2076, 0.5749, 0.8129], ["O", 0.326, 0.5711, 0.9007], ["O", 0.6748, 0.8265, 0.9639], ["O", 0.8489, 0.1715, 0.9637], ["O", 0.8236, 0.0749, 0.9123], ["Al", 0.8722, 0.4443, 0.7251], ["O", 0.6637, 0.0105, 0.6964], ["Al", 0.0867, 0.9596, 0.9304], ["Al", 0.8857, 0.6532, 0.7744], ["O", 0.9924, 0.5161, 0.9644], ["O", 0.6977, 0.9247, 0.7621], ["O", 0.185, 0.3544, 0.6504]]}, "structure_after_r2scan": {"lattice_angstrom": [[9.228, 5.328, 0.0], [-9.228, 5.328, 0.0], [0.0, 0.0, 44.513]], "sites_fractional": [["Si", 0.9962, 0.4996, 0.6143], ["Si", 0.1613, 0.8246, 0.6188], ["Si", 0.9983, 0.0033, 0.6163], ["Si", 0.1678, 0.3372, 0.6139], ["Si", 0.326, 0.6646, 0.6156], ["Si", 0.3276, 0.1665, 0.6162], ["Si", 0.495, 0.5021, 0.615], ["Si", 0.6695, 0.8339, 0.6162], ["Si", 0.4999, 0.0073, 0.618], ["Si", 0.6608, 0.3359, 0.6139], ["Si", 0.8279, 0.6654, 0.6169], ["Si", 0.8312, 0.1646, 0.6155], ["C", 0.163, 0.665, 0.6006], ["C", 0.3287, 0.9983, 0.6039], ["C", 0.164, 0.1669, 0.6011], ["C", 0.3322, 0.5031, 0.6003], ["C", 0.4989, 0.8356, 0.6044], ["C", 0.4936, 0.3331, 0.6014], ["C", 0.6638, 0.666, 0.6016], ["C", 0.8321, 0.0002, 0.6012], ["C", 0.6664, 0.17, 0.6017], ["C", 0.8297, 0.501, 0.6011], ["C", 0.9973, 0.8337, 0.604], ["C", 0.9975, 0.3324, 0.6018], ["Si", 0.1662, 0.6666, 0.559], ["Si", 0.3321, 0.9992, 0.5603], ["Si", 0.1661, 0.1661, 0.559], ["Si", 0.3334, 0.5008, 0.5586], ["Si", 0.4998, 0.8339, 0.5603], ["Si", 0.4984, 0.333, 0.559], ["Si", 0.6663, 0.6665, 0.5592], ["Si", 0.8332, 0.9999, 0.5591], ["Si", 0.6667, 0.1671, 0.5593], ["Si", 0.8328, 0.5005, 0.5589], ["Si", 0.9996, 0.8333, 0.5603], ["Si", 0.9994, 0.3329, 0.5591], ["C", 0.1667, 0.5, 0.5451], ["C", 0.3333, 0.8333, 0.5451], ["C", 0.1667, 1.0, 0.5451], ["C", 0.3333, 0.3333, 0.5451], ["C", 0.5, 0.6667, 0.5451], ["C", 0.5, 0.1667, 0.5451], ["C", 0.6667, 0.5, 0.5451], ["C", 0.8333, 0.8333, 0.5451], ["C", 0.6667, 1.0, 0.5451], ["C", 0.8333, 0.3333, 0.5451], ["C", 0.0, 0.6667, 0.5451], ["C", 0.0, 0.1667, 0.5451], ["Si", 0.1667, 0.5, 0.5025], ["Si", 0.3333, 0.8333, 0.5025], ["Si", 0.1667, 1.0, 0.5025], ["Si", 0.3333, 0.3333, 0.5025], ["Si", 0.5, 0.6667, 0.5025], ["Si", 0.5, 0.1667, 0.5025], ["Si", 0.6667, 0.5, 0.5025], ["Si", 0.8333, 0.8333, 0.5025], ["Si", 0.6667, 1.0, 0.5025], ["Si", 0.8333, 0.3333, 0.5025], ["Si", 0.0, 0.6667, 0.5025], ["Si", 0.0, 0.1667, 0.5025], ["C", 0.1667, 0.6667, 0.4883], ["C", 0.3333, 0.0, 0.4883], ["C", 0.1667, 0.1667, 0.4883], ["C", 0.3333, 0.5, 0.4883], ["C", 0.5, 0.8333, 0.4883], ["C", 0.5, 0.3333, 0.4883], ["C", 0.6667, 0.6667, 0.4883], ["C", 0.8333, 0.0, 0.4883], ["C", 0.6667, 0.1667, 0.4883], ["C", 0.8333, 0.5, 0.4883], ["C", 0.0, 0.8333, 0.4883], ["C", 0.0, 0.3333, 0.4883], ["Si", 0.1667, 0.6667, 0.4459], ["Si", 0.3333, 0.0, 0.4459], ["Si", 0.1667, 0.1667, 0.4459], ["Si", 0.3333, 0.5, 0.4459], ["Si", 0.5, 0.8333, 0.4459], ["Si", 0.5, 0.3333, 0.4459], ["Si", 0.6667, 0.6667, 0.4459], ["Si", 0.8333, 0.0, 0.4459], ["Si", 0.6667, 0.1667, 0.4459], ["Si", 0.8333, 0.5, 0.4459], ["Si", 0.0, 0.8333, 0.4459], ["Si", 0.0, 0.3333, 0.4459], ["C", 1.0, 0.5, 0.4319], ["C", 0.1667, 0.8333, 0.4319], ["C", 0.0, 0.0, 0.4319], ["C", 0.1667, 0.3333, 0.4319], ["C", 0.3333, 0.6667, 0.4319], ["C", 0.3333, 0.1667, 0.4319], ["C", 0.5, 0.5, 0.4319], ["C", 0.6667, 0.8333, 0.4319], ["C", 0.5, 1.0, 0.4319], ["C", 0.6667, 0.3333, 0.4319], ["C", 0.8333, 0.6667, 0.4319], ["C", 0.8333, 0.1667, 0.4319], ["Si", 1.0, 0.5, 0.3894], ["Si", 0.1667, 0.8333, 0.3894], ["Si", 0.0, 0.0, 0.3894], ["Si", 0.1667, 0.3333, 0.3894], ["Si", 0.3333, 0.6667, 0.3894], ["Si", 0.3333, 0.1667, 0.3894], ["Si", 0.5, 0.5, 0.3894], ["Si", 0.6667, 0.8333, 0.3894], ["Si", 0.5, 1.0, 0.3894], ["Si", 0.6667, 0.3333, 0.3894], ["Si", 0.8333, 0.6667, 0.3894], ["Si", 0.8333, 0.1667, 0.3894], ["C", 0.1667, 0.6667, 0.3752], ["C", 0.3333, 0.0, 0.3752], ["C", 0.1667, 0.1667, 0.3752], ["C", 0.3333, 0.5, 0.3752], ["C", 0.5, 0.8333, 0.3752], ["C", 0.5, 0.3333, 0.3752], ["C", 0.6667, 0.6667, 0.3752], ["C", 0.8333, 0.0, 0.3752], ["C", 0.6667, 0.1667, 0.3752], ["C", 0.8333, 0.5, 0.3752], ["C", 0.0, 0.8333, 0.3752], ["C", 0.0, 0.3333, 0.3752], ["H", 0.1667, 0.6667, 0.3512], ["H", 0.3333, 0.0, 0.3512], ["H", 0.1667, 0.1667, 0.3512], ["H", 0.3333, 0.5, 0.3512], ["H", 0.5, 0.8333, 0.3512], ["H", 0.5, 0.3333, 0.3512], ["H", 0.6667, 0.6667, 0.3512], ["H", 0.8333, 0.0, 0.3512], ["H", 0.6667, 0.1667, 0.3512], ["H", 0.8333, 0.5, 0.3512], ["H", 0.0, 0.8333, 0.3512], ["H", 0.0, 0.3333, 0.3512], ["Si", 0.003, 0.5034, 0.0007], ["Si", 0.1707, 0.8334, 0.9986], ["Si", 0.0019, 0.9966, 0.9995], ["Si", 0.1708, 0.329, 0.9986], ["Si", 0.3309, 0.6627, 0.9998], ["Si", 0.337, 0.1671, 0.999], ["Si", 0.5009, 0.4999, 1.0], ["Si", 0.6685, 0.8353, 0.0005], ["Si", 0.5098, 0.9991, 0.9986], ["Si", 0.6672, 0.3302, 0.0006], ["Si", 0.8317, 0.663, 0.0011], ["Si", 0.8394, 0.1677, 0.0008], ["C", 0.1685, 0.6685, 0.0145], ["C", 0.3389, 0.9999, 0.012], ["C", 0.1679, 0.1633, 0.014], ["C", 0.3332, 0.4969, 0.0134], ["C", 0.5002, 0.8297, 0.0139], ["C", 0.5016, 0.3333, 0.0139], ["C", 0.6684, 0.668, 0.0142], ["C", 0.8364, 0.9996, 0.0142], ["C", 0.6713, 0.1662, 0.0142], ["C", 0.8339, 0.499, 0.015], ["C", 0.0018, 0.8304, 0.0128], ["C", 0.0058, 0.3353, 0.0129], ["Si", 0.167, 0.6675, 0.0566], ["Si", 0.3346, 0.9998, 0.0556], ["Si", 0.1668, 0.1662, 0.0562], ["Si", 0.3328, 0.4989, 0.0562], ["Si", 0.4997, 0.8326, 0.0563], ["Si", 0.4999, 0.3332, 0.0563], ["Si", 0.6667, 0.6669, 0.0567], ["Si", 0.8338, 0.9998, 0.0566], ["Si", 0.6673, 0.1664, 0.0565], ["Si", 0.8333, 0.4999, 0.0569], ["Si", 0.0006, 0.8327, 0.0562], ["Si", 0.0014, 0.3337, 0.0562], ["C", 0.1667, 0.5, 0.0706], ["C", 0.3333, 0.8333, 0.0706], ["C", 0.1667, 1.0, 0.0706], ["C", 0.3333, 0.3333, 0.0706], ["C", 0.5, 0.6667, 0.0706], ["C", 0.5, 0.1667, 0.0706], ["C", 0.6667, 0.5, 0.0706], ["C", 0.8333, 0.8333, 0.0706], ["C", 0.6667, 1.0, 0.0706], ["C", 0.8333, 0.3333, 0.0706], ["C", 0.0, 0.6667, 0.0706], ["C", 0.0, 0.1667, 0.0706], ["Si", 0.1667, 0.5, 0.1131], ["Si", 0.3333, 0.8333, 0.1131], ["Si", 0.1667, 1.0, 0.1131], ["Si", 0.3333, 0.3333, 0.1131], ["Si", 0.5, 0.6667, 0.1131], ["Si", 0.5, 0.1667, 0.1131], ["Si", 0.6667, 0.5, 0.1131], ["Si", 0.8333, 0.8333, 0.1131], ["Si", 0.6667, 1.0, 0.1131], ["Si", 0.8333, 0.3333, 0.1131], ["Si", 0.0, 0.6667, 0.1131], ["Si", 0.0, 0.1667, 0.1131], ["C", 0.1667, 0.6667, 0.1273], ["C", 0.3333, 0.0, 0.1273], ["C", 0.1667, 0.1667, 0.1273], ["C", 0.3333, 0.5, 0.1273], ["C", 0.5, 0.8333, 0.1273], ["C", 0.5, 0.3333, 0.1273], ["C", 0.6667, 0.6667, 0.1273], ["C", 0.8333, 0.0, 0.1273], ["C", 0.6667, 0.1667, 0.1273], ["C", 0.8333, 0.5, 0.1273], ["C", 0.0, 0.8333, 0.1273], ["C", 0.0, 0.3333, 0.1273], ["Si", 0.1667, 0.6667, 0.1697], ["Si", 0.3333, 0.0, 0.1697], ["Si", 0.1667, 0.1667, 0.1697], ["Si", 0.3333, 0.5, 0.1697], ["Si", 0.5, 0.8333, 0.1697], ["Si", 0.5, 0.3333, 0.1697], ["Si", 0.6667, 0.6667, 0.1697], ["Si", 0.8333, 0.0, 0.1697], ["Si", 0.6667, 0.1667, 0.1697], ["Si", 0.8333, 0.5, 0.1697], ["Si", 0.0, 0.8333, 0.1697], ["Si", 0.0, 0.3333, 0.1697], ["C", 1.0, 0.5, 0.1837], ["C", 0.1667, 0.8333, 0.1837], ["C", 0.0, 0.0, 0.1837], ["C", 0.1667, 0.3333, 0.1837], ["C", 0.3333, 0.6667, 0.1837], ["C", 0.3333, 0.1667, 0.1837], ["C", 0.5, 0.5, 0.1837], ["C", 0.6667, 0.8333, 0.1837], ["C", 0.5, 1.0, 0.1837], ["C", 0.6667, 0.3333, 0.1837], ["C", 0.8333, 0.6667, 0.1837], ["C", 0.8333, 0.1667, 0.1837], ["Si", 1.0, 0.5, 0.2263], ["Si", 0.1667, 0.8333, 0.2263], ["Si", 0.0, 0.0, 0.2263], ["Si", 0.1667, 0.3333, 0.2263], ["Si", 0.3333, 0.6667, 0.2263], ["Si", 0.3333, 0.1667, 0.2263], ["Si", 0.5, 0.5, 0.2263], ["Si", 0.6667, 0.8333, 0.2263], ["Si", 0.5, 1.0, 0.2263], ["Si", 0.6667, 0.3333, 0.2263], ["Si", 0.8333, 0.6667, 0.2263], ["Si", 0.8333, 0.1667, 0.2263], ["C", 0.1667, 0.6667, 0.2404], ["C", 0.3333, 0.0, 0.2404], ["C", 0.1667, 0.1667, 0.2404], ["C", 0.3333, 0.5, 0.2404], ["C", 0.5, 0.8333, 0.2404], ["C", 0.5, 0.3333, 0.2404], ["C", 0.6667, 0.6667, 0.2404], ["C", 0.8333, 0.0, 0.2404], ["C", 0.6667, 0.1667, 0.2404], ["C", 0.8333, 0.5, 0.2404], ["C", 0.0, 0.8333, 0.2404], ["C", 0.0, 0.3333, 0.2404], ["H", 0.1667, 0.6667, 0.2645], ["H", 0.3333, 0.0, 0.2645], ["H", 0.1667, 0.1667, 0.2645], ["H", 0.3333, 0.5, 0.2645], ["H", 0.5, 0.8333, 0.2645], ["H", 0.5, 0.3333, 0.2645], ["H", 0.6667, 0.6667, 0.2645], ["H", 0.8333, 0.0, 0.2645], ["H", 0.6667, 0.1667, 0.2645], ["H", 0.8333, 0.5, 0.2645], ["H", 0.0, 0.8333, 0.2645], ["H", 0.0, 0.3333, 0.2645], ["Al", 0.0737, 0.4593, 0.7756], ["Al", 0.8387, 0.0003, 0.6795], ["Al", 0.4625, 0.3149, 0.8724], ["O", 0.3378, 0.1743, 0.9628], ["O", 0.4544, 0.9638, 0.8593], ["Al", 0.1222, 0.359, 0.8319], ["Nb", 0.4398, 0.9894, 0.8998], ["O", 0.1327, 0.123, 0.9186], ["Al", 0.6146, 0.5822, 0.7808], ["O", 0.5638, 0.7776, 0.8545], ["O", 0.1782, 0.4869, 0.6983], ["O", 0.6329, 0.3278, 0.8698], ["O", 0.9699, 0.3638, 0.7432], ["O", 0.582, 0.1447, 0.7677], ["Al", 0.5962, 0.9727, 0.7741], ["O", 0.8058, 0.6412, 0.9627], ["O", 0.2826, 0.7737, 0.7041], ["O", 0.7036, 0.8353, 0.6524], ["O", 0.7676, 0.315, 0.6945], ["O", 0.5118, 0.3832, 0.7765], ["O", 0.4473, 0.8361, 0.7996], ["Al", 0.538, 0.9041, 0.8335], ["O", 0.7102, 0.3273, 0.8158], ["O", 0.1919, 0.3698, 0.76], ["O", 0.5454, 0.9996, 0.9631], ["O", 0.8209, 0.1452, 0.6526], ["O", 0.3194, 0.1846, 0.6537], ["O", 0.4817, 0.1886, 0.7093], ["O", 0.0457, 0.1722, 0.8517], ["Nb", 0.4905, 0.3316, 0.6839], ["O", 0.6397, 0.1295, 0.9133], ["Al", 0.2048, 0.7783, 0.7401], ["Al", 0.8312, 0.4967, 0.6715], ["O", 0.9673, 0.581, 0.7019], ["Al", 0.1459, 0.6407, 0.6778], ["O", 0.3998, 0.8198, 0.9164], ["Al", 0.8206, 0.8684, 0.7438], ["Al", 0.0384, 0.5479, 0.8303], ["O", 0.5198, 0.0439, 0.6537], ["Al", 0.0036, 0.1558, 0.9396], ["O", 0.9884, 0.7892, 0.91], ["Al", 0.2353, 0.7269, 0.9399], ["O", 0.0337, 0.3034, 0.9099], ["O", 0.0049, 0.0325, 0.6535], ["O", 0.9802, 0.5547, 0.7949], ["Al", 0.7929, 0.2217, 0.8243], ["O", 0.2661, 0.3384, 0.8205], ["Al", 0.1436, 0.4789, 0.8962], ["O", 0.2463, 0.1565, 0.7863], ["O", 0.8166, 0.2185, 0.865], ["O", 0.8355, 0.4624, 0.9111], ["Al", 0.3272, 0.357, 0.7814], ["O", 0.1521, 0.7891, 0.654], ["O", 0.6387, 0.5084, 0.6973], ["Al", 0.121, 0.9597, 0.7695], ["Al", 0.9682, 0.6346, 0.8941], ["Al", 0.7237, 0.476, 0.839], ["O", 0.76, 0.6876, 0.7573], ["Al", 0.101, 0.3349, 0.7232], ["O", 0.3085, 0.6542, 0.9639], ["Al", 0.4504, 0.0661, 0.7388], ["O", 0.9686, 0.3148, 0.8086], ["O", 0.8071, 0.6422, 0.654], ["O", 0.0229, 0.1719, 0.7001], ["O", 0.417, 0.3533, 0.9066], ["O", 0.2807, 0.9958, 0.9109], ["Al", 0.8287, 0.4878, 0.9499], ["Al", 0.2959, 0.2658, 0.9358], ["Al", 0.1556, 0.1935, 0.6723], ["O", 0.1717, 0.8334, 0.9604], ["O", 0.4951, 0.6748, 0.6956], ["Al", 0.9333, 0.1623, 0.8828], ["O", 0.4472, 0.5722, 0.7847], ["Nb", 0.5162, 0.6189, 0.8783], ["O", 0.17, 0.3057, 0.9611], ["O", 0.0964, 0.9328, 0.8132], ["O", 0.6811, 0.3376, 0.9643], ["Al", 0.6401, 0.323, 0.7787], ["O", 0.3238, 0.3401, 0.6964], ["O", 0.0444, 0.7631, 0.7581], ["O", 0.509, 0.5176, 0.9634], ["O", 0.4871, 0.5085, 0.6525], ["O", 0.8034, 0.8446, 0.7033], ["O", 0.682, 0.0446, 0.8138], ["Nb", 0.1814, 0.1173, 0.8276], ["O", 0.7774, 0.4485, 0.7549], ["Al", 0.7431, 0.2905, 0.8918], ["O", 0.9155, 0.5763, 0.8554], ["Al", 0.6993, 0.0275, 0.9412], ["O", 0.2997, 0.6384, 0.6521], ["Al", 0.4835, 0.8318, 0.706], ["O", 0.219, 0.6399, 0.7599], ["O", 0.2718, 0.971, 0.749], ["Al", 0.659, 0.6707, 0.9481], ["O", 0.6464, 0.6782, 0.9094], ["O", 0.5531, 0.4931, 0.8534], ["O", 0.3353, 0.1601, 0.8533], ["O", 0.08, 0.4566, 0.8596], ["O", 0.6523, 0.3514, 0.6512], ["Al", 0.679, 0.1421, 0.6756], ["Al", 0.3327, 0.5166, 0.6764], ["O", 0.983, 0.501, 0.651], ["Al", 0.6699, 0.69, 0.6808], ["O", 0.1238, 0.6256, 0.9086], ["Al", 0.3455, 0.6588, 0.787], ["O", 0.0016, 0.9921, 0.9624], ["O", 0.9926, 0.9912, 0.7552], ["O", 0.4759, 0.9137, 0.7405], ["O", 0.7451, 0.5864, 0.8074], ["O", 0.2007, 0.5464, 0.8126], ["O", 0.3284, 0.5436, 0.8904], ["O", 0.6775, 0.8372, 0.9624], ["O", 0.853, 0.1572, 0.9634], ["O", 0.8382, 0.0424, 0.9137], ["Al", 0.8685, 0.424, 0.7245], ["O", 0.6629, 0.9928, 0.696], ["Al", 0.1057, 0.9457, 0.9305], ["Al", 0.8812, 0.6269, 0.7741], ["O", 0.9941, 0.5194, 0.9643], ["O", 0.6982, 0.9034, 0.7616], ["O", 0.1874, 0.3458, 0.6504]]}, "definitions": "The barrier for holes is the channel's valence edge less the insulator's, and that for electrons is the insulator's conduction edge less the channel's. By our own rule, the glass's valence edge passes over one filled level for every 20 anions, which in oxides usually puts it 0.2 to 0.7 eV under the highest, and with nitrogen can put it further. Its conduction edge passes over up to as many empty levels that are spread over fewer than ten atoms.", "run_times": ["r²SCAN and HSE06 on the channel's crystal (8 atoms): 8 s on 16 vCPUs (Intel Xeon).", "melt, quench and vibrations of the glass with PET-MAD, 6 runs (120 atoms): 2,654 to 5,078 s each on 4 vCPUs (AMD EPYC).", "r²SCAN relaxation of the glass in the DFT code, 6 runs (120 atoms): 116 to 517 s each on 16 vCPUs (AMD EPYC, Intel Xeon).", "levels of the glass in the DFT code, once with HSE06 and twice with dielectric-dependent PBE0, 6 runs (120 atoms): 138 to 268 s each on 16 vCPUs (AMD EPYC).", "melt and quench of the insulator on the channel with PET-MAD, 10 runs (289 atoms): 871 to 1,598 s each on 16 vCPUs (AMD EPYC, Intel Xeon).", "r²SCAN relaxation of the stack in the DFT code, 10 runs (385 atoms): 199 to 617 s each on 16 vCPUs (AMD EPYC, Intel Xeon)."]}